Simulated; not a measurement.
{"material": "amorphous SiO₂/largely crystalline HfO₂ with an oxide layer of 75% Dy and 25% La", "family": "dipole layers between amorphous silica and largely crystalline hafnia", "design": {"dopant": "La", "codopant": "Dy", "share": 75}, "added_cations_1e14_per_cm2": {"Dy": 5.44, "La": 1.81}, "method": "Learned potentials made this structure. NEP89 quenched the two films, and PET-MAD relaxed them, and then, with every mass set to 25 u, melted the middle of the stack at 5000 K, held it at 3200 K for 4.5 ps, cooled it to 1400 K in 9 ps and then to 100 K, and relaxed it. r²SCAN in our DFT code at 500 eV (PAW, Γ point, dipole correction) then relaxed it for up to 12 steps, towards 0.12 eV/Å. Atoms tagged 0 stayed where the potentials put them, and those tagged 2 moved as one body. The undoped stacks' and crystalline oxides' values were calculated beforehand in our DFT code, with the same PAW files. A threshold shift is the vacuum step of a blank, which is the same stack with a layer of HfO₂, less this stack's. The learned potential is poor for open 4f shells, so it melted Y in place of Dy, and only the DFT relaxation tells the two apart. There Dy is trivalent, with its 4f electrons held in the core, so their levels are left out of the gap.", "check_against_measurements": "This method missed its check: for six elements, differences between mean shifts were 0.32 V off, where 0.25 was allowed and predicting no change gives 0.44. That supports a large change's direction, and not its size. The other quantities are unchecked. Measured with Dy alone, in other stacks: about −0.25 V from a 1 nm cap, of which an unknown share reached the interface (Van Elshocht et al., Journal of Vacuum Science and Technology B 27, 209, 2009).", "limits": "There is no silicon channel, gate metal or fixed charge, and the layer was put at the interface by hand. The potentials have no explicit long-range electrostatics. PET-MAD's energies favour large dipoles more than r²SCAN's do, so it probably exaggerates differences between layers. The slab's free faces can set its gap. The melt's height is fixed by an assumed volume for each oxide, which the added thickness mostly repeats.", "note": "This is one small glass. Its step scatters from glass to glass by 0.6 to 1.2 V, depending on the layer, so only the mean of many is a prediction. A state's shares are as our DFT code divides it among the atoms, and another division would give other shares.", "caution": "Some of these results are doubtful; see the notes after them.", "zero_of_the_shifts": "The blank only adds HfO₂ to HfO₂, which should shift nothing, yet its vacuum step lies 0.26 ± 0.05 V from that of the stack with no layer, for an unknown cause. So the zero of these shifts is unsure by about that much, and those from the blank were mostly more negative than the measured ones.", "threshold_shift_of_all_cells_V": {"mean": -0.403, "standard_error": 0.076, "cells": 128, "mean_from_the_stack_with_no_layer": -0.138}, "r2SCAN": {"vacuum_step_hafnia_less_silica_eV": -0.066, "slab_gap_eV": 3.743, "highest_filled_state_shares": {"O": 0.95, "Si": 0.0, "Hf": 0.05, "Dy": 0.0, "La": 0.0}, "lowest_empty_state_shares": {"O": 0.13, "Si": 0.02, "Hf": 0.0, "Dy": 0.0, "La": 0.84}, "threshold_shift_V": -1.224, "largest_force_left_eV_per_angstrom": 0.087, "dopants": {"Dy": {"effective_coordination_number": 5.07, "oxygen_bond_angstrom": 2.259, "share_of_its_oxygens_on_Si": 0.52, "share_of_its_oxygens_on_Hf": 0.52}, "La": {"effective_coordination_number": 5.84, "oxygen_bond_angstrom": 2.485, "share_of_its_oxygens_on_Si": 0.54, "share_of_its_oxygens_on_Hf": 0.46}}, "Si_O_Si_bridges": 41, "oxygens_on_one_Si": 14, "O_O_bonds": 0}, "structure_from_the_learned_potentials": {"cell_angstrom": [10.5, 10.5, 29.0], "elements": "O Si O Si O O O Si Si Si Si O O O O O O O Si O O O O O O O O Si Si O O O Si Si Si Si O O O O O Si O Si Si O O Si O O O Si Si Si O O Si O O O O O O O O O O Si Si O O Si O O O Hf Hf O O O O Hf Hf O O Hf O O O Hf Hf O Hf O O O O O O Hf Hf Hf O Hf Hf O O O O O O O O O Hf Hf Hf O O O O Hf Hf O O O Hf O O Hf O Hf Hf O Hf O O O O Hf O O O O O O Dy Dy O O Dy O La O O Dy O O Dy Dy O O O La", "tags": "00011100100010000111001100100010110000110000111000011111110011111011111012211122112222122111112111222211121111111112222122222211112121212212222211111111111111111111", "positions_angstrom": [[5.39, 8.342, 5.671], [2.246, 3.444, 5.754], [2.34, 6.485, 7.739], [10.405, 4.962, 13.435], [8.928, 5.355, 10.361], [8.15, 9.273, 13.521], [1.194, 2.421, 5.037], [0.856, 8.887, 6.253], [4.671, 4.614, 9.766], [4.861, 2.137, 6.369], [2.404, 6.354, 6.11], [0.125, 1.775, 7.362], [9.812, 9.501, 10.144], [1.341, 10.381, 5.816], [5.27, 7.155, 7.986], [6.27, 3.005, 6.381], [5.158, 4.375, 8.229], [3.616, 3.384, 10.031], [4.638, 0.727, 12.115], [8.81, 4.909, 13.372], [3.773, 2.955, 5.462], [7.704, 4.504, 8.265], [6.067, 9.329, 15.128], [7.172, 10.208, 17.72], [3.962, 6.274, 5.741], [1.108, 8.76, 7.85], [2.59, 8.144, 9.809], [6.443, 4.4, 7.234], [5.823, 9.786, 6.284], [7.312, 9.922, 5.695], [7.624, 0.371, 10.255], [1.628, 7.661, 5.515], [3.808, 7.5, 10.659], [5.824, 3.433, 12.289], [0.986, 2.712, 8.342], [5.941, 8.342, 8.842], [6.418, 5.698, 6.242], [5.719, 9.681, 7.913], [6.008, 0.037, 12.604], [9.573, 7.389, 12.021], [4.353, 1.982, 7.92], [0.433, 1.247, 5.859], [5.031, 0.62, 5.811], [8.786, 10.09, 6.248], [10.102, 6.309, 10.955], [5.161, 8.312, 10.252], [1.318, 1.007, 12.367], [1.553, 7.498, 8.752], [9.752, 8.802, 5.985], [9.444, 0.815, 5.396], [1.853, 4.984, 5.419], [2.004, 0.168, 13.562], [8.946, 4.12, 9.32], [6.89, 10.21, 14.013], [8.649, 2.696, 9.984], [4.204, 0.836, 10.494], [8.143, 1.651, 11.121], [5.729, 4.407, 10.984], [0.121, 3.906, 8.989], [8.699, 10.322, 7.864], [7.527, 8.388, 9.193], [3.556, 7.553, 12.211], [4.536, 2.369, 12.473], [0.421, 6.773, 9.643], [1.928, 1.766, 9.33], [2.088, 3.343, 7.353], [3.886, 5.956, 10.1], [8.46, 9.755, 9.358], [3.585, 1.872, 9.354], [5.964, 4.16, 13.685], [7.014, 2.45, 11.944], [5.295, 6.881, 6.384], [3.69, 6.938, 15.688], [7.771, 0.576, 23.959], [7.443, 9.326, 22.146], [2.917, 3.366, 17.784], [6.577, 9.276, 19.52], [1.014, 4.124, 20.228], [10.212, 0.58, 23.908], [4.914, 9.332, 21.949], [6.466, 5.946, 18.288], [0.127, 2.279, 19.837], [1.08, 4.076, 22.434], [2.52, 4.074, 23.961], [4.961, 7.58, 23.908], [8.917, 5.826, 23.534], [9.017, 3.172, 18.968], [7.771, 4.076, 23.963], [2.194, 2.326, 22.146], [10.204, 9.362, 19.756], [5.041, 5.853, 19.734], [1.308, 2.02, 18.064], [4.684, 5.116, 14.94], [6.172, 0.609, 20.279], [2.521, 0.575, 23.96], [0.43, 3.47, 13.749], [8.389, 8.53, 19.501], [0.968, 0.509, 20.369], [7.443, 2.327, 22.147], [3.665, 5.825, 23.535], [3.666, 9.324, 23.534], [6.33, 4.077, 22.436], [6.503, 2.31, 18.017], [8.302, 1.43, 17.881], [1.274, 5.998, 19.212], [2.193, 9.326, 22.146], [3.975, 1.634, 18.398], [3.963, 4.06, 19.326], [3.199, 5.022, 13.628], [9.845, 5.993, 18.527], [9.275, 4.198, 16.042], [6.304, 4.158, 20.326], [6.268, 6.431, 14.998], [4.114, 3.722, 16.246], [5.332, 2.383, 19.655], [1.08, 0.576, 22.435], [8.917, 2.326, 23.536], [10.212, 4.081, 23.905], [10.166, 2.333, 21.95], [6.055, 7.5, 20.378], [7.772, 7.576, 23.96], [1.081, 7.576, 22.432], [8.916, 9.326, 23.535], [2.521, 7.574, 23.959], [10.165, 9.335, 21.949], [10.164, 5.834, 21.949], [3.173, 7.927, 17.354], [0.216, 9.631, 17.875], [5.157, 8.667, 18.011], [10.243, 5.796, 16.531], [2.193, 5.824, 22.146], [1.055, 0.494, 16.809], [6.33, 7.576, 22.434], [3.32, 6.666, 19.041], [6.33, 0.575, 22.434], [8.798, 7.136, 15.937], [7.443, 5.825, 22.148], [10.212, 7.581, 23.905], [1.492, 4.719, 17.508], [3.666, 2.325, 23.536], [4.916, 2.331, 21.952], [4.961, 4.08, 23.907], [4.962, 0.577, 23.907], [4.914, 5.834, 21.951], [3.575, 0.04, 13.124], [9.633, 1.314, 16.327], [2.374, 7.171, 13.88], [8.191, 5.121, 19.507], [1.302, 9.188, 13.618], [1.35, 7.193, 17.359], [8.911, 2.616, 14.564], [0.458, 6.095, 14.475], [2.156, 3.226, 12.272], [0.595, 5.322, 11.926], [9.145, 1.277, 12.317], [6.78, 7.633, 16.709], [1.838, 0.954, 14.963], [2.849, 9.826, 16.86], [8.106, 6.959, 13.875], [10.002, 9.726, 12.226], [9.146, 0.726, 19.504], [7.174, 1.14, 14.762], [0.88, 7.689, 20.253], [5.138, 0.462, 16.657]]}, "structure_after_r2SCAN": {"cell_angstrom": [10.5, 10.5, 29.0], "elements": "O Si O Si O O O Si Si Si Si O O O O O O O Si O O O O O O O O Si Si O O O Si Si Si Si O O O O O Si O Si Si O O Si O O O Si Si Si O O Si O O O O O O O O O O Si Si O O Si O O O Hf Hf O O O O Hf Hf O O Hf O O O Hf Hf O Hf O O O O O O Hf Hf Hf O Hf Hf O O O O O O O O O Hf Hf Hf O O O O Hf Hf O O O Hf O O Hf O Hf Hf O Hf O O O O Hf O O O O O O Dy Dy O O Dy O La O O Dy O O Dy Dy O O O La", "tags": "00011100100010000111001100100010110000110000111000011111110011111011111012211122112222122111112111222211121111111112222122222211112121212212222211111111111111111111", "positions_angstrom": [[5.39, 8.342, 5.671], [2.246, 3.444, 5.754], [2.34, 6.485, 7.739], [10.256, 4.878, 13.204], [8.891, 5.379, 10.283], [8.111, 9.255, 13.338], [1.194, 2.421, 5.037], [0.856, 8.887, 6.253], [4.661, 4.576, 9.769], [4.861, 2.137, 6.369], [2.404, 6.354, 6.11], [0.125, 1.775, 7.362], [9.806, 9.48, 10.106], [1.341, 10.381, 5.816], [5.27, 7.155, 7.986], [6.27, 3.005, 6.381], [5.158, 4.375, 8.229], [3.597, 3.356, 10.015], [4.624, 0.629, 11.971], [8.672, 4.939, 13.051], [3.773, 2.955, 5.462], [7.704, 4.504, 8.265], [5.939, 9.143, 14.797], [6.865, 10.077, 17.284], [3.962, 6.274, 5.741], [1.108, 8.76, 7.85], [2.581, 8.112, 9.825], [6.443, 4.4, 7.234], [5.823, 9.786, 6.284], [7.312, 9.922, 5.695], [7.592, 0.368, 10.169], [1.628, 7.661, 5.515], [3.816, 7.474, 10.657], [5.828, 3.331, 12.25], [0.986, 2.712, 8.342], [5.941, 8.342, 8.842], [6.418, 5.698, 6.242], [5.719, 9.681, 7.913], [6.012, -0.061, 12.349], [9.61, 7.388, 11.934], [4.353, 1.982, 7.92], [0.433, 1.247, 5.859], [5.031, 0.62, 5.811], [8.786, 10.09, 6.248], [10.091, 6.3, 10.866], [5.163, 8.3, 10.249], [1.364, 0.816, 12.149], [1.553, 7.498, 8.752], [9.752, 8.802, 5.985], [9.444, 0.815, 5.396], [1.853, 4.984, 5.419], [2.039, 0.097, 13.42], [8.946, 4.116, 9.295], [6.791, 10.102, 13.804], [8.643, 2.686, 9.934], [4.158, 0.754, 10.381], [8.159, 1.61, 11.043], [5.743, 4.325, 10.958], [0.121, 3.906, 8.989], [8.699, 10.322, 7.864], [7.526, 8.364, 9.172], [3.562, 7.543, 12.202], [4.563, 2.258, 12.349], [0.379, 6.761, 9.542], [1.904, 1.748, 9.308], [2.088, 3.343, 7.353], [3.92, 5.938, 10.097], [8.454, 9.729, 9.338], [3.55, 1.855, 9.323], [5.971, 3.976, 13.683], [7.112, 2.429, 11.976], [5.295, 6.881, 6.384], [3.518, 6.776, 15.485], [7.43, 0.453, 23.466], [7.102, 9.203, 21.653], [2.59, 3.212, 17.365], [6.265, 9.177, 19.112], [0.683, 3.97, 19.767], [9.871, 0.458, 23.415], [4.573, 9.209, 21.456], [6.206, 5.825, 17.849], [-0.248, 2.148, 19.357], [0.739, 3.953, 21.942], [2.179, 3.952, 23.468], [4.62, 7.458, 23.415], [8.576, 5.703, 23.042], [8.634, 3.052, 18.518], [7.43, 3.953, 23.47], [1.852, 2.203, 21.654], [9.879, 9.226, 19.254], [4.758, 5.714, 19.278], [0.969, 1.883, 17.627], [4.588, 5.028, 14.789], [5.86, 0.514, 19.812], [2.18, 0.452, 23.468], [0.178, 3.346, 13.468], [8.065, 8.372, 18.933], [0.606, 0.376, 19.88], [7.102, 2.204, 21.654], [3.324, 5.702, 23.043], [3.325, 9.202, 23.041], [5.989, 3.954, 21.943], [6.145, 2.152, 17.526], [7.961, 1.314, 17.356], [1.018, 5.865, 18.844], [1.852, 9.203, 21.653], [3.626, 1.483, 17.987], [3.639, 3.945, 18.872], [3.192, 4.924, 13.39], [9.575, 5.874, 18.175], [8.975, 4.118, 15.694], [5.988, 4.023, 19.843], [6.117, 6.366, 14.752], [3.87, 3.548, 15.905], [5.004, 2.262, 19.188], [0.739, 0.453, 21.942], [8.576, 2.204, 23.043], [9.871, 3.958, 23.412], [9.825, 2.21, 21.458], [5.778, 7.364, 19.906], [7.43, 7.453, 23.467], [0.74, 7.453, 21.94], [8.575, 9.203, 23.042], [2.18, 7.452, 23.466], [9.824, 9.212, 21.456], [9.823, 5.712, 21.456], [2.907, 7.85, 17.061], [-0.057, 9.493, 17.391], [4.856, 8.588, 17.648], [9.992, 5.686, 16.213], [1.852, 5.702, 21.653], [0.752, 0.392, 16.36], [5.989, 7.453, 21.942], [3.036, 6.57, 18.71], [5.989, 0.452, 21.941], [8.632, 7.09, 15.558], [7.102, 5.702, 21.656], [9.871, 7.458, 23.412], [1.206, 4.601, 17.118], [3.325, 2.202, 23.044], [4.574, 2.209, 21.459], [4.62, 3.957, 23.414], [4.621, 0.455, 23.414], [4.573, 5.712, 21.458], [3.622, -0.05, 13.043], [9.389, 1.202, 15.834], [2.232, 7.043, 13.741], [7.909, 5.038, 19.153], [1.296, 9.156, 13.618], [1.1, 7.068, 17.006], [8.557, 2.622, 14.192], [0.392, 5.906, 14.283], [2.094, 3.1, 12.292], [0.57, 5.274, 11.772], [9.18, 1.209, 12.2], [6.664, 7.612, 16.448], [1.894, 1.082, 14.698], [2.556, 9.694, 16.425], [7.861, 6.939, 13.575], [10.016, 9.672, 12.192], [8.808, 0.589, 18.968], [6.924, 1.034, 14.586], [0.569, 7.592, 19.789], [4.799, 0.353, 16.226]]}, "notes_on_the_results": {"known_limit": "Where our DFT code holds a lanthanide's 4f shell in the core, it uses pslibrary's PAW files with an added f projector. That projector was set by agreement with VASP, so a repeat in VASP isn't wholly independent. "}, "run_times": ["melt and quench of 2 cells with the learned potential PET-MAD, 64 runs (164 atoms): 2,496 to 7,906 s each on 4 vCPUs (AMD EPYC, Intel Xeon).", "r²SCAN relaxation in our DFT code, 128 runs (164 atoms): 144 to 1,318 s each on 16 vCPUs (AMD EPYC, Intel Xeon).", "HSE06 single point in our DFT code, 4 runs (164 atoms): 440 to 667 s each on 16 vCPUs (AMD EPYC)."]}